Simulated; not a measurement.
{"formula": "Y2ScZn2", "space_group": "P4/mbm", "property": "Bader charges", "method": {"name": "r²SCAN, with Bader's analysis of the density", "program": "our DFT code", "known_error": "In our tests on over 100 crystals, our DFT code's and VASP's mean charges of an element differed by 0.01 e in the median, and by about 0.3 e at most, in perchlorates, where our DFT code's match a calculation with all the electrons."}, "notes": ["A Bader charge is not an oxidation state: in a salt it's usually smaller, and in an alloy it also counts how the atoms share the space.", "Our own script averages the atoms' charges, and gives any maximum of the density on a bond between two like atoms of a non-metal or metalloid to those atoms.", "Electrons between the atoms, as in an electride, count as an atom's unless the density has a maximum there."], "caution": "The crystal's structure or ground state is in some doubt; see the notes after the results.", "values": {"mean_charges_e": {"Y": 1.46, "Sc": 0.9, "Zn": -1.91}, "mean_basin_volumes_Å3": {"Y": 18.3, "Sc": 19.9, "Zn": 31.2}}, "structure": {"cell": {"a": 7.936, "c": 3.777}, "sites": [["Y", "4g", 0.1712, 0.6712, 0], ["Sc", "2b", 0, 0, 0.5], ["Zn", "4h", 0.3737, 0.8737, 0.5]], "relaxed_in": "r²SCAN", "starting_structure": "a calculated one from the Alexandria database"}, "ground_state": {"method": "r²SCAN", "program": "our DFT code", "energy_above_hull_meV_per_atom": 60, "magnetic_order": "antiferromagnetic"}, "notes_on_the_results": {"notes": ["The remaining notes are on the crystal's structure and ground state.", "Only some starts reach its moments, and DFT often gives such a metal moments that the real one lacks, so this one's may not be real."]}, "run_times": {"this_property": ["Our DFT code, r²SCAN single point with Bader charges (20 atoms, 224 k-points, spin-polarised): 3.0 min on 16 vCPUs (Intel Xeon)."]}}